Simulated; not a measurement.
{"formula": "Ti6IrAl", "space_group": "Amm2", "property": "relaxed structure and formation energy", "method": {"name": "r²SCAN", "program": "dft", "known_error": "On alloys and other crystals with few anions or none in our tests, it missed measured formation enthalpies by 0.05 eV per atom and volumes by 1.5% on average. Its competing phases and elements may have used any of our builds. Put on one zero, their energies agreed within 0.13 meV per atom in nine of ten, but about one magnetic run in fifty ended in another state."}, "notes": ["A learned potential took the relaxation's first steps, and DFT finished it. No distortion of lower symmetry was looked for, except any that an order of spins or orbitals brings, so the crystal may be unstable against one.", "The values with spin–orbit coupling rest on a further run, with no atom moved and the spins started along c. All the others leave it out.", "The hull is built from a list of measured and predicted phases of these elements, in the same method. Most of those were relaxed by a learned potential and then loosely by DFT, which in a few left the potential's cell as it was.", "In our tests the cohesive energies of 22 transition metals missed by 0.4 eV per atom on average, and a compound carries its elements' errors in proportion.", "The states at the Fermi level are averaged over about 0.1 eV.", "A label such as Ti1 counts that element's sites, in the structure's order.", "The formation energy is relative to ω-Ti (lower in r²SCAN than its usual form), fcc Ir and fcc Al.", "Our list of phases has no other structure of this formula, so none was compared."], "caution": "Some of these results are doubtful; see the notes after them.", "structure": {"cell": {"a": 4.477, "b": 6.447, "c": 9.015}, "sites": [["Ti", "2a", 0, 0, 0], ["Ti", "2b", 0.5, 0, 0.2342], ["Ti", "4d", 0, 0.2497, 0.243], ["Ti", "4e", 0.5, 0.2363, 0.4948], ["Ir", "2a", 0, 0, 0.4961], ["Al", "2b", 0.5, 0, 0.7544]], "relaxed_in": "r²SCAN", "before_relaxation": {"source": "a calculated one from the Alexandria database", "space_group": "Amm2", "cell": {"a": 4.421, "b": 6.513, "c": 8.985}, "sites": [["Ti", "2a", 0, 0, 0], ["Ti", "2b", 0.5, 0, 0.2087], ["Ti", "4d", 0, 0.2442, 0.2411], ["Ti", "4e", 0.5, 0.2383, 0.4771], ["Ir", "2a", 0, 0, 0.4894], ["Al", "2b", 0.5, 0, 0.7363]]}}, "values": {"formation_energy_eV_per_atom": -0.394, "energy_above_hull_meV_per_atom": 61, "cohesive_energy_eV_per_atom": 5.25, "band_gap_eV": 0.0, "states_at_fermi_level_per_eV_per_atom": 0.52, "unenhanced_sommerfeld_coefficient_mJ_per_K2_per_mol_of_atoms": 1.22, "density_g_per_cm3": 6.46, "volume_Å3_per_atom": 16.26, "magnetic_order": "antiferromagnetic", "kind_of_order_is_decided_in_this_method": true, "net_moment_μB_per_formula_unit": 0.0, "formation_energy_with_spin_orbit_eV_per_atom": -0.396, "band_gap_with_spin_orbit_eV": 0.0, "states_at_fermi_level_with_spin_orbit_per_eV_per_atom": 0.51, "dimensions_of_bonding": 3, "is_polar": true, "nearest_neighbours_Å": {"Ti–Ir": 2.71, "Ti–Ti": 2.72, "Ti–Al": 2.75}, "neighbours": {"Ti1": "10 Ti at 2.72 to 3.08 Å, 2 Al at 3.15 Å and 2 Ir at 3.22 Å", "Ti2": "10 Ti at 2.75 to 3.08 Å, 2 Al at 3.23 Å and 2 Ir at 3.25 Å", "Ti3": "10 Ti (4 at 2.72 to 2.82 and 6 at 3.17 to 3.23 Å), 2 Ir at 2.75 and 2.79 Å and 2 Al at 2.76 Å", "Ti4": "2 Ir at 2.71 Å, 10 Ti at 2.75 to 3.40 Å and 2 Al at 2.75 and 2.79 Å", "Ir": "12 Ti (8 at 2.71 to 2.79 and 4 at 3.22 to 3.25 Å) and 2 Al at 3.23 Å", "Al": "12 Ti (8 at 2.75 to 2.79 and 4 at 3.15 to 3.23 Å) and 2 Ir at 3.23 Å"}, "lowest_mixture_of_other_formulas": [{"formula": "Ti3Al", "space_group": "P6_3/mmc", "share_of_atoms": 0.5, "formation_energy_eV_per_atom": -0.296, "structure_is_from": "the Materials Project"}, {"formula": "Ti3Ir", "space_group": "Pm-3n", "share_of_atoms": 0.5, "formation_energy_eV_per_atom": -0.614, "structure_is_from": "the Materials Project"}], "energy_above_that_mixture_meV_per_atom": 61}, "notes_on_the_results": {"notes": ["Only some starts reach its moments, and DFT often gives such a metal moments that the real one lacks, so this one's may not be real."]}, "run_times": {"relaxation_and_ground_state": ["The learned potential PET-MAD, first guess at the structure, which DFT may not use (8 atoms): 18 s on 4 vCPUs (AMD EPYC).", "r²SCAN single point, 3 runs (8 atoms, spin-polarised): from 39 s to 3.3 min (both of those: 72 k-points) on 4 vCPUs, summing to 6.4 min.", "r²SCAN relaxation, 3 runs: from 12 s (8 atoms, 288 k-points, 7 steps) to 1.8 min (16 atoms, 144 k-points, spin-polarised, 9 steps) on 16 vCPUs, summing to 2.8 min.", "r²SCAN single point, 11 runs (8 atoms): from 7 s (240 k-points, light settings) to 52 s (672 k-points) on 4 vCPUs, summing to 4.4 min.", "r²SCAN single point, 14 runs (spin-polarised): from 10 s to 84 s (both of those: 16 atoms, 120 k-points, light settings) on 16 vCPUs, summing to 7.2 min.", "r²SCAN single point with band energies (16 atoms, 320 k-points, bands at 180 k-points, spin-polarised): 2.1 min on 16 vCPUs (Intel Xeon).", "r²SCAN single point with density of states (16 atoms, 108 k-points, 864-point k-mesh for the density of states, spin-polarised): 54 s on 16 vCPUs (Intel Xeon).", "r²SCAN+SOC single point with density of states (16 atoms, 108 k-points, 864-point k-mesh for the density of states): 2.4 min on 16 vCPUs (Intel Xeon).", "Together these used 4.9 vCPU-hours."]}}